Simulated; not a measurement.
{"formula": "La3CoGaS7", "space_group": "P6_3", "property": "surface energy and band edges", "of": {"face": "(0 0 0 1)", "terminations": ["CoS (out of CoS4), with 3 La at 1.27 Å beneath it as cut", "Ga, with 3 S (out of CoS4) at 0.89 Å and 3 S at 2.24 Å beneath it as cut"]}, "method": {"name": "r²SCAN on a slab, with HSE06 for the band edges that are marked so", "program": "dft"}, "notes": ["The cut isn't flat, but goes round some atoms.", "The cut breaks 10.0 La–S (3.01 to 3.63 Å), 3.3 Co–S (2.48 to 2.50 Å) and 2.2 Ga–S (2.23 Å) bonds per nm², for the two new faces together.", "The slab's two sides differ, so its energy and stress are their means, and any pair of numbers is in the order of the terminations.", "The slab is bare and stoichiometric. A learned potential (PET-OMat) chose its cut and starting positions, from which r²SCAN relaxed it, with its middle held.", "The remaining notes are on the crystal's structure and ground state.", "r²SCAN can choose the wrong magnetic order, or give one to a crystal that really has none."], "caution": "Some of these results are doubtful; see the notes after them.", "values": {"mean_surface_energy_J_per_m2": null, "ionisation_energy_eV": null, "electron_affinity_eV": null}, "structure": {"cell": {"a": 10.185, "c": 6.088}, "sites": [["La", "6c", 0.143, 0.3736, 0], ["Co", "2a", 0, 0, 0.2938], ["Ga", "2b", "1/3", "2/3", 0.4202], ["S", "2b", "1/3", "2/3", 0.7873], ["S", "6c", 0.0882, 0.2261, 0.553], ["S", "6c", 0.098, 0.5788, 0.2744]], "relaxed_in": "r²SCAN", "starting_structure": "a measured one from the Crystallography Open Database", "slab": {"atoms": 144, "thickness_A": 18.3, "surface_cell": {"a": 10.18, "b": 17.64, "gamma": 89.9}}}, "ground_state": {"method": "r²SCAN", "program": "dft", "energy_above_hull_meV_per_atom": 3, "magnetic_order": "antiferromagnetic", "kind_of_order_is_decided_in_this_method": false}, "notes_on_the_results": {"notes": ["The slab, or the cell that it's set against, may not have kept the crystal's state of spins and orbitals. So its figures are unreliable, and none is given as a value.", "The remaining notes are on the crystal's structure and ground state.", "The magnetic order is undecided, since the states that were compared may fill their orbitals differently.", "In its magnetic order, a distortion shifts atoms by up to 0.04 Å, which is averaged out in the structure that is given.", "Without a U, the gap in r²SCAN of a compound with moments on an open d shell can be several times too narrow."], "on_the_method": {"known_error": "None applies, since it gives no value."}}, "run_times": {"this_property": ["The learned potential PET-OMat, first guess at the structure, which DFT may not use (48 atoms): 9 s on 4 vCPUs (AMD EPYC).", "The learned potential PET-OMat, screening and relaxations of candidate slabs, 5 runs: from 1.8 min (at most 96 atoms, 1 face) to 8.2 min (at most 200 atoms, 7 faces) on 16 vCPUs (AMD EPYC), summing to 20 min.", "r²SCAN relaxation in a fixed cell, 8 runs (spin-polarised, cell with vacuum): from 1.8 min (48 atoms, 6 k-points, 6 steps) to 11 min (96 atoms, 12 k-points, 4 steps) on 16 vCPUs (Intel Xeon), summing to 60 min.", "r²SCAN relaxation in a fixed cell, 3 runs (144 atoms, spin-polarised, cell with vacuum): from 8.7 min (6 k-points, 7 steps) to 53 min (6 k-points, 18 steps) on 32 vCPUs (Intel Xeon), summing to 94 min.", "r²SCAN single point, 22 runs (spin-polarised): from 47 s (48 atoms, 16 k-points) to 23 min (144 atoms, 6 k-points, cell with vacuum) on 16 vCPUs (Intel Xeon), summing to 2.8 h.", "r²SCAN single point, 3 runs (144 atoms, spin-polarised, cell with vacuum): from 11 min (10 k-points) to 40 min (24 k-points) on 32 vCPUs (Intel Xeon), summing to 73 min.", "r²SCAN single point with band energies, 5 runs (spin-polarised): from 46 s (48 atoms, 6 k-points, bands at 1 k-point) to 40 min (144 atoms, 6 k-points, bands at 14 k-points, cell with vacuum) on 16 vCPUs (Intel Xeon), summing to 1.9 h.", "r²SCAN single point with band energies (144 atoms, 10 k-points, bands at 17 k-points, spin-polarised, cell with vacuum): 20 min on 32 vCPUs (Intel Xeon).", "HSE06 single point with band energies (48 atoms, 6 k-points, bands at 4 k-points, spin-polarised): 4.0 min on 32 vCPUs (AMD EPYC).", "HSE06 single point, 2 runs (48 atoms, 6 k-points, spin-polarised, cell with vacuum): 20 to 28 min each on 16 vCPUs (Intel Xeon).", "HSE06 single point, 3 runs (96 atoms, spin-polarised, cell with vacuum): from 10 min (2 k-points) to 17 min (3 k-points) on 32 vCPUs (Intel Xeon), summing to 42 min.", "Together these used 234 vCPU-hours.", "These runs were for 6 cuts of its faces together."]}}